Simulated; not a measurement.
{"material": "amorphous Sn₅₂Ga₂₄Zn₂₄ oxide", "nominal_atomic_percent": {"Ga": 9.09, "O": 62.12, "Sn": 19.7, "Zn": 9.09}, "how_its_cells_were_made": "The learned potential PET-MAD-S 1.6 cooled 6 melts of about 100 atoms (starting temperature 3000 to 3800 K) at 67 to 83 K/ps, with its pressure corrected to DFT's, to 45% of their starting temperature, and then to 300 K in a few ps. VASP, in r²SCAN+rVV10 without spin, then relaxed each glass's atoms and volume at 0 K. Springs kept the hot anions from pairing. So fast a quench leaves more disorder than a real glass has, and the composition may really crystallise or unmix.", "cell": "Number 4 of 6. One cell's values scatter about the glass's.", "atoms_in_the_cell": {"Ga": 8, "O": 61, "Sn": 20, "Zn": 9}, "structure": {"method": "A learned potential's quench, last relaxed in r²SCAN+rVV10 by our DFT code.", "cubic_cell_side_angstrom": 10.644, "positions_angstrom": {"Ga": [[3.98, 3.14, 2.59], [9.55, 2.07, 0.99], [8.61, 2.06, 3.91], [6.84, 6.29, 9.96], [3.41, 9.96, 2.96], [1.76, 4.55, 4.6], [0.93, 1.59, 3.36], [6.61, 5.27, 3.93]], "O": [[2.59, 4.36, 6.45], [8.99, 8.86, 0.36], [1.16, 8.5, 0.75], [8.84, 3.11, 5.46], [6.19, 3.74, 5.0], [2.04, 0.13, 3.83], [8.26, 8.81, 8.16], [8.02, 1.74, 2.1], [6.19, 6.95, 8.33], [10.02, 0.83, 4.4], [3.95, 1.99, 10.46], [5.04, 10.14, 3.82], [3.85, 9.89, 6.77], [0.67, 5.72, 9.77], [8.22, 3.22, 8.22], [0.34, 0.83, 1.38], [7.82, 4.62, 2.68], [2.38, 2.27, 2.29], [5.51, 2.19, 2.26], [6.22, 7.19, 0.74], [10.11, 6.7, 1.74], [6.16, 8.74, 6.26], [3.57, 4.0, 4.15], [1.35, 5.02, 2.14], [5.67, 4.1, 7.47], [8.69, 6.19, 9.94], [2.9, 7.76, 8.64], [9.33, 0.7, 7.22], [6.35, 4.5, 10.35], [7.13, 1.01, 4.62], [1.85, 0.5, 9.4], [6.29, 10.19, 1.03], [0.36, 8.35, 3.68], [1.12, 2.81, 4.82], [0.23, 8.95, 9.03], [2.97, 6.72, 0.85], [3.42, 10.36, 1.11], [0.22, 3.33, 7.87], [3.37, 4.89, 9.18], [0.71, 6.37, 7.07], [10.44, 5.36, 4.39], [9.22, 1.1, 10.05], [4.01, 6.84, 6.47], [4.25, 1.51, 5.39], [2.08, 6.4, 4.4], [1.39, 1.13, 6.89], [10.11, 2.88, 2.77], [4.04, 4.34, 1.17], [3.82, 2.46, 7.91], [3.24, 8.17, 3.02], [1.53, 3.04, 10.3], [1.02, 9.11, 6.38], [5.27, 6.28, 3.38], [6.38, 1.86, 9.87], [6.35, 0.75, 7.51], [9.44, 3.83, 0.39], [7.27, 6.02, 5.48], [4.6, 9.36, 9.47], [9.22, 8.19, 5.73], [8.71, 5.6, 7.47], [7.83, 9.47, 3.03]], "Sn": [[7.5, 4.24, 6.55], [4.36, 3.39, 5.97], [1.92, 2.31, 8.41], [9.63, 4.57, 9.07], [4.98, 3.45, 9.31], [7.65, 7.41, 6.88], [4.74, 8.3, 7.7], [9.88, 4.86, 2.45], [5.09, 0.36, 10.4], [10.23, 7.44, 10.46], [10.43, 2.12, 6.18], [9.92, 9.41, 7.31], [2.17, 1.27, 0.6], [0.36, 7.19, 5.31], [5.64, 0.08, 5.79], [6.55, 0.4, 2.78], [2.55, 6.01, 7.64], [1.51, 7.26, 2.39], [7.89, 1.28, 8.59], [2.25, 4.87, 0.3]], "Zn": [[7.43, 8.52, 1.39], [2.02, 9.53, 8.11], [3.97, 7.06, 4.53], [6.85, 3.4, 1.32], [2.58, 0.25, 5.65], [9.52, 9.53, 3.79], [3.02, 8.46, 10.56], [4.75, 6.25, 1.56], [10.31, 10.18, 10.59]]}}, "density": {"method": "The volume that VASP's r²SCAN+rVV10 gave after the learned potential's quench.", "known_error": "It was 4% from the measured density (root mean square) in 45 oxide glasses and dense films.", "g_per_cm3": 6.19}, "thermal_conductivity": {"method": "Calculated by the harmonic theory of Allen and Feldman, in r²SCAN+rVV10 without spin, by our plane-wave PAW DFT code. That relaxed the cell's atoms again at its volume, to 0.003 eV/Å, and found its force constants by perturbation theory, at 500 eV and Γ. They were interpolated to 4×4×4 wavevectors, with the long-ranged forces of the Born charges. A mode's diffusivity sums its couplings to the others by the heat flux, and we gave that sum's delta function a Gaussian's standard deviation of 1.1 meV, which is four spacings of the lower half of the modes. The modes have Bose–Einstein statistics, and the structure is frozen at every temperature. Anharmonicity, the long free paths of sound waves, any electrons' heat and a film's interfaces are left out.", "known_error": "It usually reads low, and it failed its check on films. For about 55 bulk oxide glasses at room temperature, it gave a median 0.8 of the measured value, and 0.65 to 1.1 for eight in ten. About a quarter of those were measured as diffusivities, which we multiplied by our own heat capacities. For 19 oxide and nitride films the median was 0.8 too, but that range was 0.5 to 1.6, and it predicted the changes between one laboratory's films no better than assuming none. In–Zn and In–Ga–Zn oxides read 0.45 to 0.75, and no oxide of Hf or Zr could be checked. Other temperatures are nearly unchecked, and the cold values can be much lower still, as Si₃N₄'s was at 100 K.", "at_300_k_w_per_m_k": 0.815, "along_x_y_and_z_at_300_k_w_per_m_k": [0.796, 0.776, 0.874], "by_temperature_w_per_m_k": {"100 K": 0.449, "150 K": 0.597, "200 K": 0.697, "250 K": 0.767, "300 K": 0.815, "400 K": 0.875, "500 K": 0.907, "600 K": 0.927}}, "dielectric_response": {"method": "Perturbation theory in r²SCAN+rVV10 by our DFT code, on a shifted 2×2×2 mesh, with the ions' part from the harmonic modes at Γ. One soft mode can dominate that part in a cell.", "known_error": "These weren't themselves checked against measurements. In 356 oxide cells both constants were a median 2% above those of a method in VASP, whose static constant erred by about 25% against measured oxides. That one was 1.6 to 1.8 times too high for five of nine films with much La or Zr, and only 0.4 to 0.6 of the four highest measured constants, those of Nb₂O₅, SrTa₂O₆, LaLuO₃ and a bismuth borate.", "electronic_dielectric_constant": 4.15, "static_dielectric_constant": 14.6, "mean_born_charges_e": {"Ga": 3.05, "O": -2.05, "Sn": 4.03, "Zn": 2.25}}, "run_times": ["r²SCAN+rVV10 relaxation, perturbation theory with a field and Allen–Feldman sums in our DFT code (98 atoms): 621 s on 16 vCPUs (AMD EPYC)."]}